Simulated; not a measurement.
{"subject": "a clean grain boundary", "material": "W (bcc)", "boundary": "Σ17 (530)[001] symmetric tilt boundary", "method": "Plane-wave PAW DFT in our DFT code, at 0 K, without vibrations or spin–orbit coupling. The cell is a periodic bicrystal of 48 atoms, with two equivalent boundaries about 13 Å apart. r²SCAN relaxed its atoms (to 0.01 eV/Å, from a shaken start in place of the program's test for saddles) and its third vector, with the other two held at r²SCAN's bulk lattice. The boundary's energy is the bicrystal's excess over the perfect crystal, on the same k-points in the plane. The work of separation is the energy to part one boundary into two faces in the same repeat, so it has no plastic work and no larger reconstruction. The faces are as the cut leaves them, and may keep part of the boundary. r²SCAN relaxed the faces on a coarser mesh, and their energy is on the bicrystal's. The values in PBEsol and RPBE are single points on r²SCAN's structures, scaled evenly to each method's own bulk volume. The bicrystal's mesh has 112 k-points, a Gaussian smearing of 0.15 eV is extrapolated to none, and the smooth cutoff's middle is 450 eV in r²SCAN, 450 eV in PBEsol and 450 eV in RPBE. The search for lower electronic states was on for these energies.", "search": "Potentials only proposed the structures. 1,990 trials, many with annealing, varied the grains' slide and the boundary's number of atoms, in repeats of up to 3 coincidence cells. Most ran on the learned potential NEP89, and the learned potential PET-MAD ranked the best. The first two searches, which were independent, ended on the same energy. r²SCAN relaxed 3 candidates, and this is the lowest that ended soundly, or the simplest within 0.003 J/m² plus 0.7% of it. The cut is the weakest that the potential found among 25 flat and wavy ones.", "lab_check": "This sort missed its lab check, of clean boundaries in metals. The median of three of our higher-energy boundaries stood for a polycrystal. The energies were measured hot, and ours are at 0 K. Works of separation are unchecked.", "our_tests": "These are of samples from all our crystals. Of 62 boundaries searched again, about three times as long and from other seeds, 4 fell by 3 to 5% in energy and no other by over 1%. In 30, grains 1.7 times as thick changed the energy by 1.3% on average (at most 6.5%), and the excess volume by 0.03 Å (10% of its mean). Relaxing 13 again, with no symmetry and the program's own tolerances and test for saddles, left 12 within 0.5%, while one grain of the other transformed. On six, VASP's r²SCAN was within 3% of our DFT code's in the work of separation, and in the energy within 4%, or 0.003 J/m² for a twin of 0.02.", "geometry": {"relation": "The upper grain is the lower one turned by 180° about the boundary's normal.", "disorientation_deg": 28.1, "lower_grain's_directions": {"x": "[001]", "y": "[3-50]"}, "r²SCAN_lattice_constants_A": [3.169, 3.169, 3.169], "in_series": ["symmetric tilt about [001], at 61.9° (the tilt angle, which is 0° on (100))"]}, "boundary_energy_J_m2": {"r²SCAN": 2.791, "PBEsol": 2.651, "RPBE": 2.486}, "work_of_separation_J_m2": {"r²SCAN": 5.08, "PBEsol": 5.27, "RPBE": 4.41}, "agreement": "The methods agree on the sign of the boundary's energy, and span 11% of r²SCAN's value. The methods agree on the sign of the work of separation, and span 17% of r²SCAN's value.", "r²SCAN_form": {"about": "A bond joins atoms within 3.83 Å. An atom is disturbed if its nearest shells, of twelve or more atoms, lie, as a root mean square, over a tenth of the shortest bond from their places in either grain. A hole's radius is the distance from its middle to the nearest nucleus. Counts are for one boundary.", "excess_volume_A3_per_A2": 0.29, "repeat_in_coincidence_cells": 1, "repeat's_area_A2": 29.3, "the_boundary's_plane_is": "a glide plane", "disturbed_atoms_per_nm2": 34.2, "net_bonds_missing_per_nm2": 6.8, "bonds_cut_in_separation_per_nm2": 54.6, "shortest_distances_A": {"bicrystal": {"W–W": 2.49}, "bulk": {"W–W": 2.74}}, "roomiest_hole's_radius_A": {"bicrystal": 2.07, "bulk": 1.77}}, "r²SCAN_sites": {"about": "The 7 most disturbed of the boundary's unlike sites, and then the bulk's.", "columns": ["element", "height_over_the_boundary_A", "in_each_repeat", "bonds", "shortest_bond_A", "mean_bond_A", "voronoi_volume_A3", "bader_charge_e"], "rows": [["W", 0.55, 2, 13, 2.49, 2.95, 16.5, -0.07], ["W", 0.75, 2, 15, 2.7, 3.08, 18.0, 0.09], ["W", 1.62, 2, 13, 2.49, 2.91, 15.9, -0.06], ["W", 1.97, 2, 14, 2.67, 3.0, 17.4, 0.05], ["W", 2.65, 2, 13, 2.55, 2.89, 15.8, -0.04], ["W", 3.1, 2, 14, 2.69, 2.94, 16.3, 0.02], ["W", 3.7, 2, 14, 2.6, 2.93, 15.8, -0.02], ["W", "bulk", null, 14, 2.74, 2.93, 15.9, 0.0]]}, "r²SCAN_other_forms": [{"repeat_in_coincidence_cells": 1, "boundary_energy_J_m2": 2.813, "excess_volume_A3_per_A2": 0.3}], "r²SCAN_structure": {"about": "The relaxed bicrystal, in Cartesian Å. One boundary lies at z = 13.33, and the other at about 0.", "cell": [[3.169, 0.0, 0.0], [-1.584, 9.239, 0.0], [0.0, 0.0, 26.667]], "atoms": ["W 2.27 0.27 0.55", "W 0.64 2.50 0.75", "W 1.83 4.76 1.62", "W 0.30 6.93 1.97", "W -1.11 9.09 2.65", "W 2.03 2.05 3.10", "W 0.37 4.20 3.70", "W 1.96 6.40 4.22", "W 0.40 8.56 4.78", "W 0.40 1.50 5.30", "W 1.97 3.67 5.86", "W 0.39 5.84 6.38", "W -1.18 8.01 6.95", "W 1.99 0.95 7.47", "W 0.39 3.12 8.03", "W 1.97 5.30 8.56", "W 0.42 7.46 9.11", "W 0.42 0.42 9.64", "W 1.93 2.57 10.23", "W 0.32 4.77 10.68", "W -1.09 6.93 11.37", "W 0.55 9.10 11.72", "W 0.15 2.12 12.59", "W 1.70 4.35 12.79", "W -0.68 8.97 13.88", "W 0.95 6.74 14.08", "W -0.24 4.48 14.95", "W 1.28 2.31 15.30", "W 2.70 0.15 15.99", "W -0.45 7.19 16.43", "W 1.22 5.04 17.03", "W -0.38 2.84 17.55", "W 1.18 0.68 18.11", "W 1.18 7.74 18.64", "W -0.39 5.57 19.19", "W 1.20 3.39 19.71", "W 2.77 1.23 20.29", "W -0.40 8.28 20.81", "W 1.20 6.12 21.36", "W -0.39 3.94 21.89", "W 1.17 1.78 22.45", "W 1.16 8.82 22.97", "W -0.34 6.67 23.57", "W 1.26 4.47 24.01", "W 2.68 2.31 24.70", "W 1.04 0.14 25.05", "W 1.43 7.12 25.92", "W -0.11 4.89 26.12"]}, "run_times": ["search for the boundary's low forms, on the learned potential NEP89 (in LAMMPS) and the learned potential PET-MAD, 2 runs: 418 to 516 s each on 16 vCPUs (AMD EPYC).", "r²SCAN relaxation of the bulk, in our DFT code (1 atoms): 18 s on 16 vCPUs (AMD EPYC).", "r²SCAN relaxation of one form of the boundary, with single points of it and of the perfect crystal, in our DFT code, 3 runs (48 to 50 atoms): 138 to 208 s each on 16 vCPUs (AMD EPYC).", "search for the boundary's lowest vacancy and self-interstitial, on the search's potentials (144 atoms): 63 s on 16 vCPUs (AMD EPYC).", "r²SCAN relaxation of the boundary's supercell, in our DFT code, 2 runs (144 atoms): 67 to 238 s each on 16 vCPUs (AMD EPYC).", "search for the weakest cut, on the learned potential PET-MAD (48 atoms): 28 s on 16 vCPUs (AMD EPYC).", "r²SCAN relaxation and single point of the cleaved cell, in our DFT code (48 atoms): 630 s on 16 vCPUs (AMD EPYC).", "r²SCAN single points of the bicrystal and the perfect crystal, in our DFT code, 2 runs (48 atoms): 572 to 756 s each on 16 vCPUs (AMD EPYC).", "PBEsol relaxation of the bulk, in our DFT code (1 atoms): 13 s on 16 vCPUs (AMD EPYC).", "PBEsol single points of the bicrystal and the perfect crystal, in our DFT code (25 atoms): 328 s on 16 vCPUs (AMD EPYC).", "PBEsol single point of the cleaved cell, in our DFT code (48 atoms): 292 s on 16 vCPUs (AMD EPYC).", "RPBE relaxation of the bulk, in our DFT code (1 atoms): 14 s on 16 vCPUs (AMD EPYC).", "RPBE single points of the bicrystal and the perfect crystal, in our DFT code (25 atoms): 355 s on 16 vCPUs (AMD EPYC).", "RPBE single point of the cleaved cell, in our DFT code (48 atoms): 311 s on 16 vCPUs (AMD EPYC)."]}